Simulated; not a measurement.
{"formula": "CsCu4Cl7", "space_group": "Pmn2_1", "property": "magnetic ground state among collinear orders", "method": {"name": "r²SCAN+U+rVV10 (U = 3 eV on Cu)", "program": "dft", "known_error": "It can choose the wrong order, or give one to a crystal that really has none, and on three antiferromagnets of divalent Cu in our tests, r²SCAN with a U made the strongest coupling 1.3 to 1.9 times the measured one. Its competing phases and elements may have used any of our builds. Put on one zero, their energies agreed within 0.13 meV per atom in nine of ten, but about one magnetic run in fifty ended in another state."}, "notes": ["The moments are spins alone, and a site's is that within a sphere whose radius is about 0.4 of its atom's shortest bond.", "A label such as Cu1 counts that element's sites, in the structure's order."], "caution": "Some of these results are doubtful; see the notes after them.", "values": {"magnetic_order": "ferromagnetic", "kind_of_order_is_decided_in_this_method": false, "net_moment_μB_per_formula_unit": 2.0, "magnetisation_T": 0.082, "site_moments_μB": {"Cu1": 0.32, "Cu2": 0.34, "Cl1": 0.11, "Cl2": 0.08, "Cl3": 0.06, "Cl4": 0.07}, "spin_polarisation_at_fermi_level_percent": -100, "whole_band_gap_of_the_insulating_spin_eV": 4.34, "list_of_orders": [{"order": "parallel spins", "energy_meV_per_magnetic_atom": 0}, {"order": "spins opposed in none of the Cu1–Cu2 pairs at 3.49 Å, none at 3.61 Å, none of the Cu2–Cu2 pairs at 3.68 Å and all of the Cu1–Cu1 pairs at 3.85 Å", "energy_meV_per_magnetic_atom": 2.2}, {"order": "spins opposed in none of the Cu1–Cu2 pairs at 3.49 Å, half at 3.61 Å, half of the Cu2–Cu2 pairs at 3.68 Å and none of the Cu1–Cu1 pairs at 3.85 Å", "energy_meV_per_magnetic_atom": 3.5}, {"order": "spins opposed in all of the Cu1–Cu2 pairs at 3.49 Å, none at 3.61 Å, none of the Cu2–Cu2 pairs at 3.68 Å and none of the Cu1–Cu1 pairs at 3.85 Å", "energy_meV_per_magnetic_atom": 35}]}, "structure": {"cell": {"a": 15.736, "b": 6.02, "c": 6.002}, "sites": [["Cs", "2a", 0, 0.204, 0], ["Cu", "4b", 0.1223, 0.6523, 0.3924], ["Cu", "4b", 0.2517, 0.8234, 0.9261], ["Cl", "2a", 0, 0.804, 0.5122], ["Cl", "4b", 0.1193, 0.2985, 0.5078], ["Cl", "4b", 0.1204, 0.7159, 0.0156], ["Cl", "4b", 0.2495, 0.8058, 0.526]], "relaxed_in": "r²SCAN+U+rVV10 (U = 3 eV on Cu)", "starting_structure": "a calculated one from the Alexandria database"}, "ground_state": {"method": "r²SCAN+U+rVV10", "program": "dft", "energy_above_hull_meV_per_atom": 15}, "notes_on_the_results": {"notes": ["By their coarse meshes of k-points, the list's energies can be several meV off.", "The polarisation is averaged over about 0.1 eV, and is negative since it favours the minority spin.", "The crystal's relaxation moved far from the starting structure.", "The magnetic order is undecided, since the lowest states are too close to rank with confidence. One of them has opposed spins and no net moment, and the values are for another.", "This is the lowest state found from 51 collinear starts. The list's distances and energies, per Cu, are from rougher runs with fewer k-points, on the structure relaxed from parallel spins. With the full k-points, and relaxed only where that promised a gain, the best other state lies 2.2 meV per Cu higher. The list leaves out further states, from +3.9 up.", "The electrons with a U may settle in several states, and this is the lowest that a search found in this cell.", "It is a half-metal, with its gap in the majority spin.", "The crystal comes out as a metal with its U, which suits insulators: a U favours moments, and an order of charges or orbitals that would open a gap can be missed."]}}